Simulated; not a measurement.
{"formula": "ErVO4", "space_group": "I4_1/amd", "property": "the elastic constants, and the bulk, shear and Young's moduli", "method": {"name": "small strains, starting from the crystal as relaxed in PBEsol", "program": "our DFT code", "run_in": "PBEsol", "as_run": ["Our DFT code strained the relaxed crystal, in PBEsol."], "in_general": "The cell is strained slightly along each independent direction, its atoms are relaxed, and the elastic constants are read from the stresses, in the ground state's own method and magnetic order. The moduli are Hill's means for a dense polycrystal at 0 K. They say how a perfect crystal gives at first, and nothing of when it yields or breaks. Our DFT code, VASP or ABINIT gives the forces and stresses, and our own scripts fit the constants to them. Outside our DFT code they also relax the atoms, and they correct VASP's stress for its cutoff.", "caveats": ["Our PAW files hold the 4f electrons of Er in the core, as those of a trivalent ion, so its 4f moments and levels are left out unless a method treats that shell by name."]}, "notes": ["Our DFT code strained the relaxed crystal, in PBEsol."], "caution": "Some of these results are doubtful; see the notes after them.", "structure": {"origin_choice": 2, "cell": {"a": 7.049, "c": 6.194}, "sites": [["Er", "4a", 0, 0.75, 0.125], ["V", "4b", 0, 0.25, 0.375], ["O", "16h", 0, 0.0642, 0.1986]], "relaxed_in": "PBEsol", "starting_structure": "a measured one from the Crystallography Open Database"}, "values": {"bulk_modulus_in_GPa": 147, "shear_modulus_in_GPa": 55, "Young's_modulus_in_GPa": 146}, "notes_on_the_results": {"notes": ["Elastic constants in GPa (atoms relaxed under strains of about 1%, x along a and y in the plane of a and b): C₁₁ = 267, C₁₂ = 55.2, C₁₃ = 91.8, C₃₃ = 330, C₄₄ = 47.6, C₆₆ = 19.7.", "A polycrystal, by Hill's mean: bulk modulus 147 GPa, shear modulus 54.6 GPa, Young's modulus 146 GPa, Poisson's ratio 0.33. The crystal is so anisotropic that the mean is only a rough guide, since Reuss's and Voigt's bounds put the shear modulus between 44.5 and 64.6 GPa."]}, "run_times": {"this_calculation": ["Our DFT code, PBEsol relaxation in a fixed cell for the elastic constants, 4 runs (12 atoms, 5×5×5 k-mesh): from 9 s (4 steps) to 25 s (7 steps) on 4 vCPUs (AMD EPYC), summing to 67 s."]}}